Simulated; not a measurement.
{"formula": "LaYRhCu", "space_group": "Amm2", "property": "electric field gradients and quadrupole couplings", "method": {"name": "r²SCAN", "program": "dft", "known_error": "In our tests on 74 crystals, 83 quadrupole couplings of various elements lay typically 10% from the measured ones, and within 25% four times in five, though small ones can be far off."}, "notes": ["The gradients are for atoms at rest. Vzz is the tensor's principal value of largest size. A coupling is the size of eQVzz/h, for the isotope's tabulated quadrupole moment Q (Stone, IAEA, INDC(NDS)-0833, 2021)."], "caution": "Some of these results are doubtful; see the notes after them.", "values": {"sites": {"La": {"Vzz_1e21_V_per_m2": 0.94, "asymmetry": 0.48, "isotope": "139La", "quadrupole_coupling_size_MHz": 4.7, "highest_NQR_line_MHz": 0.984}, "Y": {"Vzz_1e21_V_per_m2": 0.57, "asymmetry": 0.77}, "Rh": {"Vzz_1e21_V_per_m2": 6.04, "asymmetry": 0.66}, "Cu": {"Vzz_1e21_V_per_m2": -4.52, "asymmetry": 0.03, "Vzz_axis": "along a", "isotope": "63Cu", "quadrupole_coupling_size_MHz": 24.0, "highest_NQR_line_MHz": 12.0}}}, "structure": {"cell": {"a": 4.328, "b": 3.919, "c": 10.768}, "sites": [["La", "2a", 0, 0, 0], ["Y", "2b", 0.5, 0, 0.2727], ["Rh", "2b", 0.5, 0, 0.5596], ["Cu", "2a", 0, 0, 0.7133]], "relaxed_in": "r²SCAN", "starting_structure": "a calculated one from the Alexandria database"}, "ground_state": {"method": "r²SCAN", "program": "dft", "energy_above_hull_meV_per_atom": 28, "magnetic_order": "none"}, "notes_on_the_results": {"notes": ["By Löwdin's projections, Cu's d orbitals hold 9.70 electrons, and dxy + dx²−y² − (dxz + dyz)/2 − dz² is 0.00, with z along the axis of Vzz. These counts move charge from anions to cations, so they compare only between sites with like neighbours, and to about 0.03 electron. A positive imbalance makes Vzz more positive, but uneven p orbitals, which aren't counted, often outweigh it.", "At La, Y and Rh, a coarser mesh of k-points may change the gradient by up to a quarter, or by 0.04 × 10²¹ V/m² where it is small."]}, "run_times": {"this_property": ["r²SCAN single point with electric field gradients, 2 runs (4 atoms): 26 s (4,680 k-points) and 58 s (11,172 k-points) on 16 vCPUs (AMD EPYC).", "r²SCAN single point (4 atoms, 2,352 k-points): 63 s on 4 vCPUs (AMD EPYC).", "Together these used 27 vCPU-minutes."]}}